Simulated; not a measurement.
{"fragment": "SiHCl3", "formula": "SiHCl3", "covered_by": "Si*, 18 in the cell, or 11.8 a nm²", "face": "TaSi₂(10-12)", "about": "Part of a network of reactions for the thermal atomic layer deposition of TaSi2 on itself. The slab was cut from the crystal at rev-vdW-DF2's lattice (a = 4.800, c = 6.586 Å), and is 7.6 Å thick, with its lowest 52% of atoms held and Si outermost. In rev-vdW-DF2 it had the lowest surface energy of 24 endings of 6 low-index faces that aren't polar, each in its smallest cell, at chemical potentials midway between those of the film's equilibria with its two neighbouring solids. In rev-vdW-DF2's tests of this slab with Cl, CO and an adatom, a finer k-mesh than the energies' moved an energy of adsorption by up to 0.009 eV (0.6%), a wider cell (where the site was the same) by 0.01 eV (0.7%), and more held layers by 0.06 eV (3.8%), where the percentages are of those energies' mean size.", "method": "Plane-wave PAW DFT in our DFT code. rev-vdW-DF2 made the structures and vibrations, from starts that learned potentials proposed, and r²SCAN+rVV10, optB88-vdW and RPBE are single points on those structures. optB88-vdW is close kin to rev-vdW-DF2, so their agreement shows little. RPBE has no dispersion, so it binds large fragments too weakly, to the slab and to each other. A star marks what is adsorbed. Energies are electronic, with no zero-point energy unless they say so. PET-MAD ran with D3 dispersion. The slab is Ta27Si60, with its lowest 45 atoms held, in a cell of 1.53 nm² by 27.5 Å, with a dipole correction. Its k-mesh is 2×2 shifted for structures and 3×3 shifted for energies, which are extrapolated from a Gaussian smearing of 0.2 eV. Each energy had a search for lower electronic states. rev-vdW-DF2's also tested for a magnet, and the other methods have spin only where it found one. In a bond or a structure the slab's atoms are marked (s) and the layer's (l), and z is from the slab's highest atom under the layer alone. Atoms count as bonded within 1.22 times the sum of their covalent radii plus 0.1 Å, and hollows of different stacking aren't told apart. Wavenumbers are with the slab held still, so by the reduced mass the stretch of a bond to one of its atoms is too low, by up to about half where that atom is much the lighter. The layer is held still too, so the stretch of a heavy atom's bond to one of its light atoms can be several times too low. The layer serves as the surface. Its atoms stay near their places in the lowest arrangement found in which all touch the slab, and none of the slab's moves by over about 1.8 Å. Each energy is taken against that layer alone. Whatever the equation names is added to the whole layer. Whether such a layer would form, or last at a process's temperature, isn't tested here.", "the_layer_alone_in_rev-vdW-DF2": {"copies_by_their_bonds": {"Si to 1 Si and 1 Ta": 5, "Si to 3 Si and 1 Ta": 4, "Si to 2 Si and 2 Ta": 4, "Si to 1 Si": 2, "Si to 4 Si and 2 Ta": 1, "Si to 1 Si and 2 Ta": 1, "no bond to the slab": 1}, "contacts_of_bonding_length_between_copies": {"Si–Si": 20}, "it_rebuilds_the_face": "It moves atoms of the slab by up to about 1.6 Å."}, "known_errors": ["Against 9 binding energies of H, O and small molecules on Ru, Rh and Ir, derived from measurements, the mean absolute error was 0.33 eV (29% of the mean size) in rev-vdW-DF2, 0.49 (43%) in r²SCAN+rVV10, 0.33 (29%) in optB88-vdW and 0.29 (25%) in RPBE. In rev-vdW-DF2, all of them were too strong. RPBE's error is mostly that of NH₃ and two alkanes, which it binds too weakly or not at all. In rev-vdW-DF2, 7 differences between them of over 0.2 eV (0.61 on average) were 25% off, and 100% had the right sign. So rev-vdW-DF2 missed our pass mark (0.2 eV and 25%, with differences under 50% off and 85% right in sign). Trends between faces are barely tested. No measured case had a halogen, a precursor or a large ligand, or was on Mo or a compound.", "That check is of clean faces. Among spectators only two values were checked, water's binding among O on Ru and CO's barrier to burning among O on Rh (with 0.44 of a layer, against the measured 0.5), and the mean absolute error was 0.18 eV (20% of the mean size) in rev-vdW-DF2, 0.33 (37%) in r²SCAN+rVV10, 0.18 (21%) in optB88-vdW and 0.27 (30%) in RPBE. These are too few for a pass.", "A lower arrangement may exist. A fragment that is no step's reactant has seldom had such a start.", "Of 161 random states and tops on covered faces, a search twice as long from another seed found one lower by over 0.1 eV for 29 (18%), by 1.12 eV at most, and only a higher one for 25. It found one for 1 of the 2 that had none.", "In 14 random cases with no spin in the narrower cells, VASP's r²SCAN+rVV10 gave the saddles' heights over their two ends within 0.008 eV of this program's on average (1.0% of their mean size), and 0.04 eV at worst."], "search": "The learned potential PET-MAD relaxed 112 starts, and then 64 changes to the lowest. The starts brought the free molecule down onto the layer, so a lower form may lie behind a barrier. Another learned potential relaxed the lowest again, with more starts. DFT relaxed 4 of the proposed structures.", "reaction": "SiHCl3(g) → SiHCl3*", "its_energy_eV": {"covered": {"rev-vdW-DF2": -0.49, "r²SCAN+rVV10": -0.49, "optB88-vdW": -0.61, "RPBE": 0.3, "range": "0.91 eV, 193% of their mean size (0.12 eV without RPBE)", "signs": "differ, but only by RPBE's"}}, "in_rev-vdW-DF2": {"bonded": "no bond to the slab", "bonds_to_the_slab_Å": "none, and the nearest contact is 3.19 Å", "own_bonds_Å": {"Cl1–Si2": 2.05, "Si2–H3": 1.48, "Si2–Cl4": 2.05, "Si2–Cl5": 2.04}, "bader_charge_e": -0.07, "bader_charges_e": {"Cl1": -0.74, "Si2": 2.79, "H3": -0.64, "Cl4": -0.74, "Cl5": -0.74}, "work_function_eV": {"the_layer_alone": 4.92, "with_it": 5.01}, "wavenumbers_cm-1": "20 26 28 38 48 50 163 167 235 460 561 562 744 752 2190", "structure_Å": "Cl1 0.00 0.00 3.88; Si2 1.76 -0.48 2.96; H3 1.63 -0.25 1.50; Cl4 2.21 -2.45 3.30; Cl5 3.26 0.68 3.72"}, "notes": ["So that value says nothing of the layer's effect, and isn't given."], "run_times": ["a search for a fragment's layers with the learned potential PET-MAD (120 atoms): 3,167 s on 16 vCPUs (AMD EPYC).", "anneals by molecular dynamics, and relaxations with a learned potential, and not DFT (105 atoms): 94 s on one shared H100.", "relaxations with a learned potential, and not DFT, 2 runs (105 to 110 atoms): 2 to 19 s each on one shared H100.", "rev-vdW-DF2 relaxation of a slab in our DFT code, 8 runs (105 to 110 atoms): 73 to 355 s each on 16 vCPUs (AMD EPYC, Intel Xeon).", "rev-vdW-DF2 single point on a slab in our DFT code, with a search for lower electronic states, 4 runs (105 to 110 atoms): 32 to 726 s each on 16 vCPUs (AMD EPYC, Intel Xeon).", "a search for a fragment's poses with the learned potential PET-MAD (110 atoms): 705 s on 16 vCPUs (AMD EPYC).", "r²SCAN+rVV10 single point on a slab in our DFT code, with a search for lower electronic states, 2 runs (105 to 110 atoms): 355 to 628 s each on 16 vCPUs (Intel Xeon).", "optB88-vdW single point on a slab in our DFT code, with a search for lower electronic states, 2 runs (105 to 110 atoms): 74 to 78 s each on 16 vCPUs (AMD EPYC).", "RPBE single point on a slab in our DFT code, with a search for lower electronic states, 2 runs (105 to 110 atoms): 79 to 266 s each on 16 vCPUs (AMD EPYC, Intel Xeon).", "rev-vdW-DF2 force constants of an adsorbate by finite differences in our DFT code (110 atoms): 982 s on 16 vCPUs (Intel Xeon)."]}